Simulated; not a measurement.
{"step": "ZrCl4* + AlCl2* → AlCl3* + ZrCl3*", "face": "D0₂₃-ZrAl₃(110)", "about": "Part of a network of reactions for the thermal atomic layer deposition of ZrAl3 on itself. The slab was cut from the crystal at rev-vdW-DF2's lattice (a = 4.007, c = 17.296 Å), and is 8.6 Å thick, with its lowest 57% of atoms held and Al outermost. In rev-vdW-DF2 it had the lowest surface energy of 26 endings of 5 low-index faces that aren't polar, each in its smallest cell, at chemical potentials midway between those of the film's equilibria with its two neighbouring solids. In rev-vdW-DF2's tests of this slab with Cl, CO and an adatom, a finer k-mesh than the energies' moved an energy of adsorption by up to 0.03 eV (1.9%), a wider cell (where the site was the same) by 0.01 eV (0.7%), and more held layers by 0.05 eV (3.6%), where the percentages are of those energies' mean size. The film is taken to be this form of the crystal, though it may grow in another, or be amorphous.", "method": "Plane-wave PAW DFT in our DFT code. rev-vdW-DF2 made the structures and vibrations, from starts that learned potentials proposed, and r²SCAN+rVV10, optB88-vdW and RPBE are single points on those structures. optB88-vdW is close kin to rev-vdW-DF2, so their agreement shows little, and RPBE has no dispersion, so it binds large fragments too weakly. A star marks what is adsorbed. Each fragment is alone in its cell on a clean face, where a film that grows is crowded and rough. Energies are electronic, with no zero-point energy unless they say so. The slab is Al66Zr18, with its lowest 48 atoms held, in a cell of 1.47 nm² by 25 Å, with a dipole correction. Its k-mesh is 2×2 shifted for structures and 3×3 shifted for energies, which are extrapolated from a Gaussian smearing of 0.2 eV. Each energy had a search for lower electronic states. rev-vdW-DF2's also tested for a magnet, and the other methods have spin only where it found one. Wavenumbers are with the slab held still, so by the reduced mass the stretch of a bond to one of its atoms is too low, by up to about half where that atom is much the lighter. Reactants and products are each at their lowest found, and apart, from runs that aren't among those timed here. For a metal complex that any cycle doses, a whole silane, H2, O2, O3 and N2O, that is only among the forms in which it lands from the gas. Atoms count as bonded within 1.22 times the sum of their covalent radii plus 0.1 Å, and hollows of different stacking aren't told apart.", "search": "The learned potential PET-MAD began 18 scans and 40 guesses with the bonds half made, and refined the lowest, which it also tried at 24 other places. Another learned potential climbed from 32 copies of the lowest tops. DFT tried 4 of the lowest paths, and a lower one may exist. Moves between sites and conformers are taken to be faster than the step. One calculator jumped between all these structures, which is the likely cause of any warning on its trajectory's energy.", "known_errors": ["Against 15 barriers of small molecules on Ru, Rh, Ir and NiAl, derived from measurements (three are those of functionals that match molecular beams, one of them RPBE), the mean absolute error was 0.41 eV (46% of the mean size) in rev-vdW-DF2, 0.50 (55%) in r²SCAN+rVV10, 0.35 (39%) in optB88-vdW and 0.16 (18%) in RPBE. On average rev-vdW-DF2 put the 7 from the gas 0.56 eV (77%) too low, the 5 splittings on the surface 0.29 eV (31%) too low and the 3 recombinations 0.28 eV (22%) too high. In rev-vdW-DF2, 29 differences between them of over 0.2 eV (0.87 on average) were 58% off, and 86% had the right sign. So rev-vdW-DF2 missed our pass mark (0.2 eV and 25%, with differences under 50% off and 85% right in sign). RPBE met it. Trends between faces are barely tested. No measured case had a halogen, a precursor or a large ligand, or was on Mo or a silicide.", "In all 26 whole reactions that were checked against tabulated enthalpies (of metal halides, carbonyls and RuO₄), all four methods put the way from the gaseous precursor to the film too far uphill, by a mean 1.6 to 1.9 eV a molecule (47% to 57% of the mean size). Their spread doesn't show this error, and how it's shared among the steps is unknown.", "A random 162 steps were searched again on PET-MAD alone, about three times as hard and from another seed. In rev-vdW-DF2 its top was over 0.1 eV lower (about 14% of a typical barrier) in 24, and that much higher in 11. Only 10 of the lower ones were converged saddles that lead to the products, and those were at most 0.5 eV lower.", "As a test of the program alone, VASP made r²SCAN+rVV10 single points on the same structures for 1099 steps of smaller fragments without spin. Its barriers differed from our DFT code's by a mean 0.004 eV (0.6% of their mean size), and by at most 0.03."], "outcome": "The top is a saddle that was converged on DFT's forces, with a negative curvature along its mode. DFT relaxations from its two sides gave the structures before and after it. Those could stop at 0.05 eV/Å, so either may be a shelf and no true minimum.", "top_above_the_reactants_eV": {"rev-vdW-DF2": 0.57, "r²SCAN+rVV10": 0.58, "optB88-vdW": 0.53, "RPBE": 0.68, "range": "0.15 eV, 25% of their mean size (0.05 eV without RPBE)"}, "reaction_energy_eV": {"rev-vdW-DF2": 0.49, "r²SCAN+rVV10": 0.53, "optB88-vdW": 0.48, "RPBE": 0.43, "range": "0.10 eV, 21% of their mean size (0.05 eV without RPBE)", "signs": "agree"}, "rates": {"about": "By transition-state theory, at kT/h over the highest in free energy of the top and the two sides, with no tunnelling, diffusion or count of equivalent paths. Where two fragments meet, a constant is per site, and is to be multiplied by both coverages. The adsorbate's atoms vibrate harmonically on a rigid slab, with imaginary modes and those under 50 cm⁻¹ raised to that, which understates the entropy of what is loosely bound.", "°C": [200, 300, 400], "forward": {"rev-vdW-DF2_zero_point_change_to_the_top_eV": 0.0, "rev-vdW-DF2_prefactor_over_the_top_at_300_°C_per_s": "2.7e+12", "log10_rate_constant_per_s": {"rev-vdW-DF2": [6.4, 7.4, 8.2], "r²SCAN+rVV10": [6.2, 7.3, 8.1], "optB88-vdW": [6.8, 7.8, 8.5], "RPBE": [5.2, 6.5, 7.4], "range": [1.6, 1.3, 1.1], "range_without_RPBE": [0.6, 0.5, 0.4]}}, "backward": {"rev-vdW-DF2_zero_point_change_to_the_top_eV": 0.0, "rev-vdW-DF2_prefactor_over_the_top_at_300_°C_per_s": "1.5e+12", "log10_rate_constant_per_s": {"rev-vdW-DF2": [11.3, 11.4, 11.5], "r²SCAN+rVV10": [11.6, 11.7, 11.7], "optB88-vdW": [11.5, 11.6, 11.7], "RPBE": [9.5, 10.0, 10.3], "range": [2.1, 1.7, 1.4], "range_without_RPBE": [0.3, 0.3, 0.2]}}}, "in_rev-vdW-DF2": {"apart": {"ZrCl4*": "Zr to 4 Al and 1 Zr; Cl to 1 Al (×4)", "AlCl2*": "Al to 4 Al and 1 Zr; Cl to 1 Al", "AlCl3*": "Al to 4 Al and 1 Zr; Cl to 1 Al (×2)", "ZrCl3*": "Zr to 4 Al and 1 Zr; Cl to 1 Al (×3)"}, "along_the_path": {"before": {"eV_against_the_top_on_the_structures_mesh": -0.49, "parting_Zr1–Cl3_Å": 2.51, "forming_Cl3–Al6_Å": 3.07, "bonded": "Zr to 4 Al and 1 Zr; Cl to 1 Al (×5); Al to 4 Al and 1 Zr"}, "top": {"eV_against_the_top_on_the_structures_mesh": 0.0, "parting_Zr1–Cl3_Å": 3.64, "forming_Cl3–Al6_Å": 2.2, "bonded": "Zr to 4 Al and 1 Zr; Cl to 1 Al (×4); Al to 4 Al and 1 Zr"}, "after": {"eV_against_the_top_on_the_structures_mesh": 0.0, "parting_Zr1–Cl3_Å": 4.05, "forming_Cl3–Al6_Å": 2.17, "bonded": "Zr to 4 Al and 1 Zr; Cl to 1 Al (×4); Al to 4 Al and 1 Zr"}}, "at_the_top": {"bonds_to_the_slab_Å": {"Zr1–Zr(s)": [3.08], "Zr1–Al(s)": [3.13, 3.14, 3.19, 3.25], "Cl2–Al(s)": [2.51], "Cl5–Al(s)": [2.41], "Al6–Zr(s)": [2.84], "Al6–Al(s)": [2.92, 2.93, 3.01, 3.13], "Cl7–Al(s)": [2.42], "Cl8–Al(s)": [2.37]}, "own_bonds_Å": {"Zr1–Cl2": 2.46, "Zr1–Cl4": 2.36, "Zr1–Cl5": 2.49, "Cl3–Al6": 2.2, "Al6–Cl7": 2.33, "Al6–Cl8": 2.34}, "bader_charge_e": -1.7, "bader_charges_e": {"Zr1": 1.57, "Cl2": -0.72, "Cl3": -0.81, "Cl4": -0.61, "Cl5": -0.74, "Al6": 1.33, "Cl7": -0.86, "Cl8": -0.86}, "work_function_eV": {"clean": 4.21, "with_it": 4.69}, "d_band_centre_of_the_bonded_atoms_when_clean_eV": 1.24, "largest_move_of_a_slab_atom_Å": 0.14, "wavenumbers_cm-1": "28i 50 52 63 67 72 76 90 96 105 118 130 137 145 163 167 171 205 282 295 311 326 367 418", "structure_Å": "Zr1 0.00 0.00 1.64; Cl2 0.08 2.39 2.25; Cl3 -3.19 1.47 2.60; Cl4 -1.13 -1.76 2.73; Cl5 2.32 -0.43 2.43; Al6 -4.84 0.73 1.35; Cl7 -6.82 1.29 2.44; Cl8 -4.77 -1.47 2.13; Zr(s) 0.23 -0.17 -1.43; Al(s) 2.69 -0.69 0.07; Al(s) 0.72 -2.69 -0.04; Al(s) -2.38 0.44 -0.35; Al(s) -0.34 2.51 -0.22; Zr(s) -4.95 0.97 -1.47; Al(s) -5.42 3.47 -0.04; Al(s) -7.38 1.47 0.09; Al(s) -4.38 -1.70 -0.20"}}, "run_times": ["a search for a fragment's poses with the learned potential PET-MAD (89 atoms): 1,298 s on 16 vCPUs (Intel Xeon).", "a search for a step's saddles with the learned potential PET-MAD (92 atoms): 2,129 s on 16 vCPUs (AMD EPYC).", "rev-vdW-DF2 search for a saddle and its ends in our DFT code, with the learned potential PET-MAD choosing the steps, 2 runs (92 atoms): 402 to 926 s each on 16 vCPUs (AMD EPYC).", "rev-vdW-DF2 relaxation of a slab in our DFT code (84 atoms): 34 s on 16 vCPUs (Intel Xeon).", "rev-vdW-DF2 single point on a slab in our DFT code, with a search for lower electronic states, 3 runs (84 to 92 atoms): 63 to 558 s each on 16 vCPUs (AMD EPYC, Intel Xeon).", "r²SCAN+rVV10 single point on a slab in our DFT code, with a search for lower electronic states, 2 runs (84 to 92 atoms): 99 s each on 16 vCPUs (AMD EPYC).", "optB88-vdW single point on a slab in our DFT code, with a search for lower electronic states, 2 runs (84 to 92 atoms): 56 to 89 s each on 16 vCPUs (AMD EPYC, Intel Xeon).", "RPBE single point on a slab in our DFT code, with a search for lower electronic states, 2 runs (84 to 92 atoms): 23 to 31 s each on 16 vCPUs (AMD EPYC).", "searches for saddles and their ends with a learned potential, and not DFT (92 atoms): 16 s on one shared H100.", "rev-vdW-DF2 force constants of an adsorbate by finite differences in our DFT code, 2 runs (92 atoms): 271 to 402 s each on 16 vCPUs (AMD EPYC)."]}